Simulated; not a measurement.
{"formula": "V2RhIrGe2", "space_group": "Pm", "property": "orbital make-up of the electronic states", "method": {"name": "r²SCAN, with Löwdin's projections of the states", "program": "our DFT code", "known_error": "In our tests on 61 crystals, our DFT code and VASP agreed within 0.05 eV on a centre and 1 point on a share nine times in ten, but another choice of orbitals often changes a share by 10 to 60% of itself, and typically moves a centre by 0.1 eV, or by 0.3 for an early metal's d and 0.7 for a metal's p."}, "notes": ["Our DFT code projects the states on free atoms' orbitals, made orthogonal by Löwdin's method, and our own script averages over energy, so counts and shares are approximate.", "A shell's centre is the mean energy of the middle 80% of its filled states, over all its element's atoms, and its marks are the means around their 10% and 90% points. Its count includes its share of the bonds, so a formally empty shell has one too.", "Energies are from the valence-band top, and states are counted down to −12 eV, or −17 for V 3d, Ge 4s and Ge 4p. A shell may have gaps between its marks, so its centre is a mean and needn't be a level. Weight in a distant band can pull a mark far out, and the centre too.", "The shares of the highest filled and the lowest empty state are means over any states that are degenerate with them. Those within 0.3 eV can differ, since a flatter band nearby can outweigh that state.", "The rest of the states lies in shells that aren't named, such as most elements' outer s, or in no orbital, as between the atoms. Most metals' empty p shells aren't projected on, so their neighbours' counts and shares take in part of that weight.", "These states are calculated without spin–orbit coupling, which would split Ir 5d.", "The remaining notes are on the crystal's structure and ground state.", "In an intermetallic compound, boride, carbide or silicide of a transition metal, the gap in r²SCAN can be too wide as well as too narrow."], "values": {"filled_shells": {"V 3d": {"electrons_per_atom": 3.8, "centre_eV": -1.61, "lower_mark_eV": -4.4, "upper_mark_eV": -0.3}, "Rh 4d": {"electrons_per_atom": 8.3, "centre_eV": -3.22, "lower_mark_eV": -4.8, "upper_mark_eV": -1.7}, "Ir 5d": {"electrons_per_atom": 7.9, "centre_eV": -3.41, "lower_mark_eV": -5.1, "upper_mark_eV": -1.7}, "Ge 4s": {"electrons_per_atom": 1.4, "centre_eV": -8.92, "lower_mark_eV": -10.1, "upper_mark_eV": -3.9}, "Ge 4p": {"electrons_per_atom": 3.1, "centre_eV": -3.14, "lower_mark_eV": -5.3, "upper_mark_eV": -0.5}}, "shares_within_0.3_eV_of_the_valence_band_top_percent": {"V 3d": 53, "Ge 4p": 21, "Ir 5d": 12, "Rh 4d": 9, "the rest": 5}, "shares_within_0.3_eV_of_the_conduction_band_bottom_percent": {"V 3d": 91, "Ge 4p": 4, "Rh 4d": 1, "Ir 5d": 1, "the rest": 2}, "shares_of_the_highest_filled_state_percent": {"V 3d": 49, "Ir 5d": 22, "Ge 4p": 15, "Rh 4d": 9, "the rest": 6}, "shares_of_the_lowest_empty_state_percent": {"V 3d": 98, "the rest": 2}}, "structure": {"cell": {"a": 7.076, "b": 4.085, "c": 13.546, "beta": 100.03}, "sites": [["V", "1a", 0, 0, 0], ["V", "1a", 0.25, 0, 0.749], ["V", "1a", 0.5, 0, 0.4989], ["V", "1a", 0.7497, 0, 0.249], ["V", "1b", 0.2499, 0.5, 0.2489], ["V", "1b", 0.5003, 0.5, 0.0001], ["V", "1b", 0.7495, 0.5, 0.749], ["V", "1b", 0.9995, 0.5, 0.4988], ["Rh", "1a", 0.0622, 0, 0.1872], ["Rh", "1a", 0.5625, 0, 0.6864], ["Rh", "1a", 0.8121, 0, 0.4361], ["Rh", "1b", 0.5629, 0.5, 0.1873], ["Ir", "1a", 0.3126, 0, 0.9372], ["Ir", "1b", 0.0619, 0.5, 0.6863], ["Ir", "1b", 0.3123, 0.5, 0.4362], ["Ir", "1b", 0.8124, 0.5, 0.937], ["Ge", "1a", 0.1225, 0, 0.3734], ["Ge", "1a", 0.3754, 0, 0.1258], ["Ge", "1a", 0.6244, 0, 0.8732], ["Ge", "1a", 0.8722, 0, 0.6228], ["Ge", "1b", 0.1251, 0.5, 0.8743], ["Ge", "1b", 0.3772, 0.5, 0.6246], ["Ge", "1b", 0.6269, 0.5, 0.374], ["Ge", "1b", 0.8754, 0.5, 0.1257]], "relaxed_in": "r²SCAN", "starting_structure": "a calculated one from the Open Quantum Materials Database"}, "ground_state": {"method": "r²SCAN", "program": "our DFT code", "energy_above_hull_meV_per_atom": 20, "magnetic_order": "none"}, "run_times": {"this_property": ["Our DFT code, r²SCAN single point with density of states (24 atoms, 105 k-points, 560-point k-mesh for the density of states): 7.4 min on 16 vCPUs (Intel Xeon)."]}}